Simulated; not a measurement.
{"formula": "KCoF3", "space_group": "Pm-3m", "property": "orbital make-up of the electronic states", "method": {"name": "r²SCAN+U (U = 2.3 eV on Co), with Löwdin's projections of the states", "program": "our DFT code", "known_error": "In our tests on eleven compounds of Cr to Ni, VASP's U, which acts on other orbitals than our DFT code's, gave the d states 1 to 9 points more of the valence edge, in one made the lowest empty state another band's, and moved the d states' centre up by up to 0.4 eV and the anion's p down by up to 0.6 in the five where those were compared, while another choice of orbitals often changes a share by 10 to 60% of itself."}, "notes": ["Our DFT code projects the states on free atoms' orbitals, made orthogonal by Löwdin's method, and our own script averages over energy, so counts and shares are approximate.", "A shell's centre is the mean energy of the middle 80% of its filled states, over all its element's atoms, and its marks are the means around their 10% and 90% points. Its count includes its share of the bonds, so a formally empty shell has one too.", "What a shell has below the lowest energy that is counted, as in the 2s bands of N, O and F, is left out, so its count can be short.", "Energies are from the valence-band top, and states are counted down to −12 eV, or −17 for K 3p. A shell may have gaps between its marks, so its centre is a mean and needn't be a level. Weight in a distant band can pull a mark far out, and the centre too.", "The U lowers the filled states of the shell that it acts on and raises the empty ones, so these figures depend on its size.", "The shares of the highest filled and the lowest empty state are means over any states that are degenerate with them. Those within 0.3 eV can differ, since a flatter band nearby can outweigh that state.", "The rest of the states lies in shells that aren't named, such as most elements' outer s, or in no orbital, as between the atoms. Most metals' empty p shells aren't projected on, so their neighbours' counts and shares take in part of that weight.", "The remaining notes are on the crystal's structure and ground state.", "In our tests on five chlorides and bromides, the gap in r²SCAN with a U was up to 1.5 eV too narrow. We have tested no fluoride, whose gap may be several eV too narrow.", "r²SCAN+U can choose the wrong magnetic order, or give one to a crystal that really has none."], "caution": "The crystal's structure or ground state is in some doubt; see the notes after the results.", "structure": {"cell": {"a": 4.064}, "sites": [["K", "1a", 0, 0, 0], ["Co", "1b", 0.5, 0.5, 0.5], ["F", "3c", 0, 0.5, 0.5]], "relaxed_in": "r²SCAN+U (U = 2.3 eV on Co)", "starting_structure": "a measured one from the Crystallography Open Database"}, "values": {"filled_shells": {"K 3p": {"electrons_per_atom": 6.0, "centre_eV": -11.8, "lower_mark_eV": -11.9, "upper_mark_eV": -11.7}, "Co 3d": {"electrons_per_atom": 7.1, "centre_eV": -2.15, "lower_mark_eV": -5.4, "upper_mark_eV": -0.1}, "F 2p": {"electrons_per_atom": 5.8, "centre_eV": -3.82, "lower_mark_eV": -5.5, "upper_mark_eV": -2.2}}, "shares_within_0.3_eV_of_the_valence_band_top_percent": {"Co 3d": 85, "F 2p": 14, "the rest": 1}, "shares_within_0.3_eV_of_the_conduction_band_bottom_percent": {"Co 3d": 96, "F 2p": 3, "the rest": 1}, "shares_of_the_highest_filled_state_percent": {"Co 3d": 82, "F 2p": 17}, "shares_of_the_lowest_empty_state_percent": {"Co 3d": 96, "F 2p": 3, "the rest": 1}}, "ground_state": {"method": "r²SCAN+U", "program": "our DFT code", "energy_above_hull_meV_per_atom": 0, "magnetic_order": "antiferromagnetic"}, "notes_on_the_results": {"notes": ["The highest energy at which K 3p holds most of the states is −11.69 eV, and the next band begins 5.10 eV above that.", "The remaining notes are on the crystal's structure and ground state.", "The electrons with a U may settle in several states, and this is the lowest that a search found in this cell."]}, "run_times": {"this_property": ["Our DFT code, r²SCAN+U single point with density of states (10 atoms, 6×6×6 k-mesh, 12×12×12 k-mesh for the density of states, spin-polarised): 21 s on 16 vCPUs (AMD EPYC)."]}}